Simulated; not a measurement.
{"formula": "Mn2Pd3Al", "space_group": "P2/m", "property": "magnetic moments under pressure", "method": {"name": "r²SCAN, from cells of slightly less and more volume with the shape and atoms relaxed, at 0 K", "program": "dft", "known_error": "In our tests of r²SCAN on three strongly magnetic metals, the net moment's fall with pressure was within 12% of the measured one in two of them, but three times too small in YFe₂, and in 29 crystals whose d ln m/d ln V was 1 or more, another meta-GGA found no magnetic order in half, and typically differed by a factor of two in the rest."}, "notes": ["r²SCAN can give V, Cr or Mn moments that are too large, or that the real metal lacks, and may then make it far too soft. In one test, on ten metals in which a third or more of the atoms were of those elements and had at least 1 μB, three bulk moduli were 24 to 43% below the measured ones, and the rest within 18%.", "The remaining notes are on the crystal's structure and ground state.", "r²SCAN can give a metal moments that are too large, or that the real one lacks, and can choose the wrong order.", "r²SCAN's large moments on Mn made several metals' volumes over 5% too large in our tests."], "values": {"log_moment_slope_with_log_volume": 0.45, "hydrostatic_bulk_modulus_GPa": 143}, "structure": {"cell": {"a": 4.537, "b": 2.869, "c": 6.788, "beta": 98.52}, "sites": [["Mn", "2m", 0.1551, 0, 0.3424], ["Pd", "1b", 0, 0.5, 0], ["Pd", "2n", 0.3559, 0.5, 0.6802], ["Al", "1d", 0.5, 0, 0]], "relaxed_in": "r²SCAN", "starting_structure": "a calculated one from the Alexandria database"}, "ground_state": {"method": "r²SCAN", "program": "dft", "energy_above_hull_meV_per_atom": 16, "magnetic_order": "antiferromagnetic"}, "notes_on_the_results": {"notes": ["With 2% less and more volume (steps of 0.02 in ln V), and the shape and atoms relaxed, in the same magnetic order, the pressure changes by +3.03 and −2.70 GPa, which is a bulk modulus of 143 GPa. Each 1% of volume changes a by 0.25%, b by 0.39% and c by 0.43%, and the angles too.", "The integral of the spin density's size, which is 1.48 μB per atom, changes by −0.91% when squeezed and by +0.87% when stretched, so d ln m/d ln V is 0.45.", "The remaining notes are on the crystal's structure and ground state.", "The crystal's relaxation began in space group Cmmm with 6 atoms in the primitive cell, and didn't keep that symmetry."]}, "run_times": {"this_property": ["r²SCAN relaxation in a fixed cell, 9 runs (12 atoms, 486 k-points, spin-polarised): from 60 s to 1.8 min (both of those: 2 steps) on 16 vCPUs (Intel Xeon), summing to 13 min."]}}